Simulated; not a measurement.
{"material": "amorphous SiO₂/largely crystalline HfO₂ with an oxide layer of 75% Ti and 25% Te", "family": "dipole layers between amorphous silica and largely crystalline hafnia", "design": {"dopant": "Ti", "codopant": "Te", "share": 25}, "added_cations_1e14_per_cm2": {"Te": 1.81, "Ti": 5.44}, "method": "Learned potentials made this structure. NEP89 quenched the two films, and PET-MAD relaxed them, and then, with every mass set to 25 u, melted the middle of the stack at 5000 K, held it at 3200 K for 4.5 ps, cooled it to 1400 K in 9 ps and then to 100 K, and relaxed it. r²SCAN at 500 eV (PAW, Γ point, dipole correction) then relaxed it for up to 12 steps, towards 0.12 eV/Å. Atoms tagged 0 stayed where the potentials put them, and those tagged 2 moved as one body. The undoped stacks' and crystalline oxides' values were calculated beforehand in the DFT code, with the same PAW files. A threshold shift is the vacuum step of a blank, which is the same stack with a layer of HfO₂, less this stack's.", "check_against_measurements": "This method missed its check: for six elements, differences between mean shifts were 0.32 V off, where 0.25 was allowed and predicting no change gives 0.44. That supports a large change's direction, and not its size. The other quantities are unchecked. No measured shift was compared for Te. Measured with Ti alone, in other stacks: about +0.25 V for 1 nm of its oxide (Maeng et al., Applied Physics Letters 96, 082905, 2010).", "limits": "There is no silicon channel, gate metal or fixed charge, and the layer was put at the interface by hand. The potentials have no explicit long-range electrostatics. PET-MAD's energies favour large dipoles more than r²SCAN's do, so it probably exaggerates differences between layers. The slab's free faces can set its gap. The melt's height is fixed by an assumed volume for each oxide, which the added thickness mostly repeats.", "note": "This is one small glass. Its step scatters from glass to glass by 0.6 to 1.2 V, depending on the layer, so only the mean of many is a prediction. A state's shares are as the DFT code divides it among the atoms, and another division would give other shares.", "zero_of_the_shifts": "The blank only adds HfO₂ to HfO₂, which should shift nothing, yet its vacuum step lies 0.26 ± 0.05 V from that of the stack with no layer, for an unknown cause. So the zero of these shifts is unsure by about that much, and those from the blank were mostly more negative than the measured ones.", "threshold_shift_of_all_cells_V": {"mean": -0.373, "standard_error": 0.063, "cells": 126, "mean_from_the_stack_with_no_layer": -0.104}, "r2SCAN": {"vacuum_step_hafnia_less_silica_eV": -1.226, "slab_gap_eV": 3.145, "highest_filled_state_shares": {"Si": 0.0, "O": 0.95, "Hf": 0.05, "Ti": 0.0, "Te": 0.0}, "lowest_empty_state_shares": {"Si": 0.01, "O": 0.23, "Hf": 0.05, "Ti": 0.61, "Te": 0.1}, "threshold_shift_V": -0.254, "largest_force_left_eV_per_angstrom": 0.077, "dopants": {"Te": {"effective_coordination_number": 3.38, "oxygen_bond_angstrom": 1.954, "share_of_its_oxygens_on_Si": 0.57, "share_of_its_oxygens_on_Hf": 0.0}, "Ti": {"effective_coordination_number": 4.03, "oxygen_bond_angstrom": 1.848, "share_of_its_oxygens_on_Si": 0.38, "share_of_its_oxygens_on_Hf": 0.5}}, "Si_O_Si_bridges": 40, "oxygens_on_one_Si": 16, "O_O_bonds": 0}, "structure_from_the_learned_potentials": {"cell_angstrom": [10.5, 10.5, 29.0], "elements": "Si O Si O O O O O O Si O O Si O O O Si O O O Si O O O Si O O O O O Si O Si Si Si Si Si Si O O O O O Si Si O O O Si O O Si O Si Si O O Si O Si O O O O Si O O O O O Si O O Hf O O O O O O O O Hf Hf O Hf O O Hf O O O O O O O O O Hf Hf Hf Hf Hf Hf Hf O Hf O O O O O Hf Hf Hf Hf O O O Hf O O O Hf O O O Hf O O O O O Hf Hf O O O O Hf O Hf O O O O O Ti O O Te Ti O Ti Te O O Ti O O O O O Ti O Ti O O", "tags": "001010011000010001111111000001010000111000110110110101100110010001101110211221221112112121212112221212111221111211212211222211222212122112121221111111111111111111111111", "positions_angstrom": [[4.132, 8.754, 5.807], [2.688, 8.373, 5.106], [0.246, 2.012, 14.779], [7.721, 10.191, 6.169], [3.77, 0.287, 10.476], [3.812, 10.216, 6.415], [1.936, 1.716, 5.926], [4.48, 2.894, 10.147], [9.487, 8.778, 12.432], [5.612, 3.394, 6.519], [0.353, 2.418, 8.016], [10.269, 0.332, 6.522], [8.254, 7.881, 8.343], [9.362, 2.765, 10.186], [8.756, 3.938, 7.778], [3.432, 5.638, 8.226], [9.342, 2.672, 8.609], [1.467, 8.536, 16.506], [3.095, 7.344, 12.853], [7.01, 3.738, 10.484], [4.874, 6.555, 10.624], [5.522, 5.536, 9.559], [6.962, 4.17, 14.274], [1.248, 6.175, 9.571], [0.407, 1.832, 6.477], [3.043, 1.366, 8.195], [9.001, 9.326, 8.326], [4.945, 4.82, 6.096], [0.233, 7.231, 5.427], [0.504, 6.88, 11.888], [9.237, 6.753, 5.866], [3.573, 7.415, 9.982], [8.638, 3.799, 6.151], [2.546, 6.866, 8.851], [3.883, 5.871, 6.671], [1.753, 7.31, 5.953], [0.37, 5.68, 10.836], [6.8, 5.778, 14.198], [2.21, 2.26, 10.948], [9.83, 2.774, 5.65], [2.514, 5.866, 5.775], [5.71, 3.415, 8.124], [0.998, 2.25, 13.336], [1.34, 7.396, 15.402], [7.04, 8.724, 5.95], [8.703, 3.678, 12.482], [9.418, 2.991, 14.772], [8.46, 1.379, 8.131], [5.646, 3.908, 9.633], [7.362, 6.572, 12.907], [4.424, 7.41, 6.696], [0.58, 8.336, 12.549], [5.634, 8.903, 5.145], [8.082, 3.086, 13.845], [8.545, 3.953, 10.931], [9.16, 6.843, 7.488], [8.917, 5.226, 5.438], [3.338, 1.742, 9.861], [8.111, 7.577, 9.914], [3.354, 1.25, 6.627], [6.888, 8.104, 7.471], [1.625, 9.454, 11.895], [7.098, 3.296, 5.854], [4.581, 2.198, 6.115], [8.854, 0.055, 7.281], [8.474, 8.584, 16.882], [10.091, 0.468, 14.848], [1.863, 7.658, 7.572], [4.655, 5.562, 11.876], [7.308, 1.664, 13.588], [1.776, 3.206, 12.239], [8.114, 7.74, 5.203], [9.201, 1.604, 23.84], [6.466, 1.652, 17.771], [8.035, 5.096, 20.237], [6.392, 1.601, 23.89], [9.202, 5.106, 23.838], [0.065, 8.704, 19.748], [1.462, 3.352, 22.079], [3.957, 8.602, 23.841], [8.6, 6.193, 18.109], [0.094, 4.994, 20.273], [1.65, 8.687, 18.449], [10.496, 10.351, 23.467], [7.904, 10.491, 18.412], [4.161, 3.334, 19.673], [3.952, 1.609, 23.836], [5.326, 5.176, 19.887], [7.829, 1.603, 22.367], [4.341, 10.464, 13.381], [3.993, 6.852, 21.881], [8.086, 8.414, 20.089], [9.207, 8.604, 23.841], [5.452, 3.534, 17.918], [1.149, 2.092, 16.105], [3.949, 5.106, 23.842], [6.391, 5.102, 23.892], [3.986, 3.359, 21.881], [6.821, 4.968, 18.557], [5.246, 6.853, 23.467], [6.809, 8.764, 18.518], [2.58, 5.104, 22.365], [9.318, 3.263, 19.78], [9.631, 6.813, 19.83], [4.239, 6.937, 19.798], [6.712, 3.353, 22.078], [10.498, 6.853, 23.463], [5.398, 8.555, 19.974], [0.164, 1.605, 19.764], [8.202, 1.598, 20.347], [0.184, 3.584, 18.227], [9.238, 3.352, 21.884], [1.383, 1.778, 18.081], [4.505, 7.242, 16.27], [7.828, 5.103, 22.367], [4.147, 10.479, 19.722], [9.241, 10.351, 21.883], [1.142, 5.103, 23.888], [10.446, 0.062, 17.761], [9.422, 10.495, 19.743], [1.141, 1.602, 23.894], [6.398, 8.604, 23.893], [6.715, 10.352, 22.075], [5.241, 3.353, 23.465], [3.385, 7.394, 17.986], [2.794, 4.126, 13.118], [6.717, 6.854, 22.08], [5.249, 10.351, 23.465], [1.465, 10.353, 22.079], [3.991, 10.35, 21.884], [2.651, 3.432, 18.33], [9.241, 6.854, 21.881], [2.93, 1.654, 20.255], [2.584, 8.604, 22.367], [2.578, 1.603, 22.368], [5.37, 1.662, 19.624], [2.797, 5.21, 20.163], [1.468, 6.855, 22.073], [7.875, 3.252, 18.347], [10.492, 3.352, 23.467], [5.468, 10.209, 18.112], [7.833, 8.603, 22.368], [1.148, 8.601, 23.89], [2.836, 8.572, 20.21], [7.162, 9.7, 12.086], [0.856, 4.314, 11.504], [5.214, 6.065, 14.615], [3.612, 5.8, 13.375], [0.816, 6.626, 18.508], [7.607, 6.282, 15.507], [3.623, 9.432, 11.884], [7.547, 7.939, 11.615], [8.097, 1.402, 16.476], [1.341, 4.896, 18.917], [8.588, 0.104, 13.065], [5.172, 8.902, 15.576], [0.937, 8.223, 14.093], [5.736, 10.455, 14.695], [5.556, 1.166, 15.915], [0.063, 6.431, 15.729], [2.76, 6.55, 15.331], [5.802, 7.786, 11.078], [7.713, 9.87, 14.636], [9.04, 10.472, 16.448], [2.609, 0.017, 18.333], [8.968, 6.888, 16.455], [5.932, 6.864, 17.783], [9.294, 5.339, 10.52]]}, "structure_after_r2SCAN": {"cell_angstrom": [10.5, 10.5, 29.0], "elements": "Si O Si O O O O O O Si O O Si O O O Si O O O Si O O O Si O O O O O Si O Si Si Si Si Si Si O O O O O Si Si O O O Si O O Si O Si Si O O Si O Si O O O O Si O O O O O Si O O Hf O O O O O O O O Hf Hf O Hf O O Hf O O O O O O O O O Hf Hf Hf Hf Hf Hf Hf O Hf O O O O O Hf Hf Hf Hf O O O Hf O O O Hf O O O Hf O O O O O Hf Hf O O O O Hf O Hf O O O O O Ti O O Te Ti O Ti Te O O Ti O O O O O Ti O Ti O O", "tags": "001010011000010001111111000001010000111000110110110101100110010001101110211221221112112121212112221212111221111211212211222211222212122112121221111111111111111111111111", "positions_angstrom": [[4.132, 8.754, 5.807], [2.688, 8.373, 5.106], [0.079, 2.275, 14.635], [7.721, 10.191, 6.169], [3.642, 0.415, 10.498], [3.812, 10.216, 6.415], [1.936, 1.716, 5.926], [4.372, 3.009, 10.115], [9.243, 9.083, 12.314], [5.612, 3.394, 6.519], [0.353, 2.418, 8.016], [10.269, 0.332, 6.522], [8.254, 7.881, 8.343], [9.302, 2.798, 10.197], [8.756, 3.938, 7.778], [3.432, 5.638, 8.226], [9.342, 2.672, 8.609], [1.185, 8.87, 16.339], [2.601, 7.135, 12.553], [6.953, 3.754, 10.428], [4.874, 6.691, 10.605], [5.506, 5.612, 9.575], [6.868, 4.532, 14.19], [1.267, 6.209, 9.572], [0.407, 1.832, 6.477], [3.043, 1.366, 8.195], [9.001, 9.326, 8.326], [4.945, 4.82, 6.096], [0.233, 7.231, 5.427], [0.067, 7.126, 11.645], [9.237, 6.753, 5.866], [3.564, 7.489, 9.928], [8.638, 3.799, 6.151], [2.546, 6.866, 8.851], [3.883, 5.871, 6.671], [1.753, 7.31, 5.953], [0.238, 5.822, 10.737], [6.588, 6.119, 14.13], [2.038, 2.425, 10.787], [9.83, 2.774, 5.65], [2.514, 5.866, 5.775], [5.71, 3.415, 8.124], [0.82, 2.391, 13.177], [1.11, 7.702, 15.247], [7.04, 8.724, 5.95], [8.624, 4.187, 12.36], [9.312, 3.327, 14.613], [8.46, 1.379, 8.131], [5.586, 3.978, 9.607], [7.206, 6.976, 12.916], [4.424, 7.41, 6.696], [0.298, 8.542, 12.359], [5.634, 8.903, 5.145], [8.0, 3.505, 13.675], [8.487, 4.089, 10.786], [9.16, 6.843, 7.488], [8.917, 5.226, 5.438], [3.239, 1.86, 9.816], [8.051, 7.626, 9.919], [3.354, 1.25, 6.627], [6.888, 8.104, 7.471], [1.406, 9.607, 11.693], [7.098, 3.296, 5.854], [4.581, 2.198, 6.115], [8.854, 0.055, 7.281], [8.217, 9.013, 16.663], [9.837, 0.786, 14.75], [1.863, 7.658, 7.572], [4.7, 5.78, 11.923], [7.202, 2.136, 13.271], [1.648, 3.335, 12.118], [8.114, 7.74, 5.203], [9.055, 1.995, 23.671], [6.232, 2.053, 17.577], [7.886, 5.488, 20.065], [6.246, 1.992, 23.721], [9.056, 5.497, 23.668], [-0.107, 9.106, 19.521], [1.316, 3.743, 21.909], [3.811, 8.993, 23.672], [8.394, 6.664, 17.976], [-0.072, 5.38, 20.114], [1.503, 9.019, 18.277], [10.35, 10.742, 23.297], [7.684, 10.902, 18.244], [3.985, 3.728, 19.505], [3.806, 2.0, 23.667], [5.176, 5.528, 19.767], [7.683, 1.994, 22.198], [3.977, 10.637, 13.284], [3.847, 7.242, 21.712], [7.923, 8.834, 19.918], [9.062, 8.995, 23.671], [5.253, 3.944, 17.736], [1.013, 2.415, 15.93], [3.803, 5.497, 23.672], [6.245, 5.493, 23.722], [3.841, 3.75, 21.712], [6.648, 5.353, 18.415], [5.1, 7.244, 23.298], [6.603, 9.167, 18.374], [2.435, 5.495, 22.196], [9.148, 3.649, 19.608], [9.468, 7.215, 19.668], [4.107, 7.31, 19.634], [6.566, 3.744, 21.908], [10.353, 7.244, 23.293], [5.225, 8.964, 19.836], [0.001, 1.994, 19.618], [8.036, 1.992, 20.173], [0.003, 3.966, 18.059], [9.092, 3.742, 21.714], [1.201, 2.156, 17.92], [4.293, 7.474, 16.158], [7.683, 5.494, 22.197], [3.952, 10.867, 19.555], [9.095, 10.742, 21.714], [0.996, 5.494, 23.719], [10.177, 0.558, 17.583], [9.232, 10.901, 19.565], [0.996, 1.993, 23.725], [6.252, 8.995, 23.723], [6.569, 10.743, 21.905], [5.095, 3.744, 23.295], [3.162, 7.704, 17.843], [2.794, 4.105, 12.968], [6.571, 7.245, 21.911], [5.103, 10.742, 23.296], [1.319, 10.744, 21.909], [3.846, 10.74, 21.714], [2.471, 3.812, 18.163], [9.096, 7.245, 21.711], [2.76, 2.041, 20.081], [2.438, 8.995, 22.198], [2.432, 1.994, 22.198], [5.184, 2.059, 19.448], [2.642, 5.598, 19.992], [1.322, 7.246, 21.903], [7.686, 3.642, 18.187], [10.346, 3.742, 23.298], [5.256, 10.6, 17.951], [7.688, 8.994, 22.199], [1.003, 8.992, 23.72], [2.68, 8.946, 20.037], [6.966, 10.067, 11.798], [0.747, 4.548, 11.553], [4.993, 6.334, 14.526], [3.416, 5.849, 13.256], [0.622, 6.991, 18.347], [7.287, 6.649, 15.506], [3.369, 9.574, 11.808], [7.448, 8.244, 11.539], [7.803, 1.813, 16.257], [1.166, 5.27, 18.768], [8.262, 0.49, 12.872], [4.89, 9.173, 15.536], [0.748, 8.46, 13.886], [5.365, 10.705, 14.622], [5.246, 1.499, 15.748], [-0.2, 6.771, 15.569], [2.535, 6.871, 15.218], [5.717, 8.011, 10.978], [7.29, 10.298, 14.394], [8.79, 10.89, 16.322], [2.391, 0.376, 18.169], [8.731, 7.307, 16.304], [5.69, 7.238, 17.741], [9.269, 5.371, 10.182]]}, "run_times": ["melt and quench of 2 cells with the learned potential PET-MAD, 64 runs (168 atoms): 2,744 to 5,994 s each on 4 vCPUs (AMD EPYC, Intel Xeon).", "r²SCAN relaxation, 128 runs (168 atoms): 97 to 1,153 s each on 16 vCPUs (AMD EPYC, Intel Xeon).", "HSE06 single point, 4 runs (168 atoms): 422 to 689 s each on 16 vCPUs (AMD EPYC, Intel Xeon)."]}